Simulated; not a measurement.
{"material": "amorphous Hf₄₄Al₃₂Si₂₄ oxide", "family": "amorphous high-κ oxides", "design": {"base": "Hf", "second": "Si", "second_percent": 24, "third": "Al", "third_percent": 32, "fourth": null, "fourth_percent": 0, "nitrogen": 0}, "nominal_atomic_percent": {"Al": 11.27, "Hf": 15.49, "O": 64.79, "Si": 8.45}, "method": "One cell of this glass, which learned potentials quenched from the melt and DFT then relaxed. One cell's values scatter about the glass's. Springs kept the hot anions from pairing. So fast a quench leaves more disorder than a real glass has, and the composition may really crystallise or unmix. VASP then calculated the cells in r²SCAN+rVV10 at one k-point, without spin. A cell counts as relaxed if no force is over 0.15 eV/Å. A learned potential proposes how the ions follow a strain or a field, and directions in which it slides are pinned. That can leave one cell's modulus a fifth too high. The moduli are Voigt's averages, an upper bound. Neighbours are counted within 1.32 times the cation's usual distance to its three nearest anions, and their means are over the cations. The mean bond length averages each kind of bond's median. The formation energy is from the elements' crystals and molecules, whose runs had their own cutoff and k-meshes, with no correction. The electrons' responses are plain r²SCAN's. The spectrum is of independent electrons on a finer mesh, with the empty bands raised by HSE06's shift. Tauc's line is fitted where α is 30,000 to 200,000 per cm, and no gap is given where it ends well below the cells' lowest transitions. The index is at 633 nm, from ε∞ in a finite field, with that spectrum's dispersion.", "check_against_measurements": {"summary": "Against measurements on dense films and bulk glasses of oxides and oxynitrides, this method's mean error, and its root-mean-square error in a change, were: density 1% low and 5% (45 cases); Young's modulus 18% low and 21% (29 cases); index 1% high and 3% (34 cases); dielectric constant κ 3% low and 37% (76 cases); Tauc gap 13% low and 23% (31 cases, and 1 with no value). Over amorphous materials of all sorts, they were 1% high and 2% for 50 bond lengths, and 1% high and 13% for 53 coordination numbers. No formation energy or thermal conductivity was compared.", "properties": {"density": {"bar": "met", "least_change_taken_as_resolved": "12%"}, "Young's modulus": {"bar": "missed, with an error in a change of 21% (23% among films), against a bar of 11% and 64% for predicting no change", "least_change_taken_as_resolved": "26%"}, "refractive index": {"bar": "missed, with an error in a change of 4.1% among films, against a bar of 3.5% and 19% for predicting no change", "least_change_taken_as_resolved": "7%"}, "dielectric constant κ": {"bar": "missed, with an error in a change of 37% (45% among films), against a bar of 15% and 90% for predicting no change", "least_change_taken_as_resolved": "57%"}, "Tauc gap": {"bar": "missed, with an error in a change of 23%, against a bar of 9% and 39% for predicting no change", "least_change_taken_as_resolved": "26%"}, "mean bond length": {"bar": "missed, with an error in a change of 2.7% among films, against a bar of 2% and 22% for predicting no change", "least_change_taken_as_resolved": "4%"}, "mean coordination number": {"bar": "missed, with an error in a change of 13% (15% among films), against a bar of 10% and 69% for predicting no change", "least_change_taken_as_resolved": "17%"}}}, "atoms_in_the_cell": {"Al": 12, "Hf": 16, "O": 66, "Si": 8}, "density_g_per_cm3": 5.958, "youngs_modulus_gpa": 112.437, "mean_coordination": 5.222, "mean_bond_length_angstrom": 1.938, "formation_energy_ev_per_atom": -3.35, "static_dielectric_constant": 11.719, "refractive_index": 1.834, "tauc_gap_ev": 5.885, "bulk_modulus_gpa": 82.864, "shear_modulus_gpa": 44.133, "electronic_dielectric_constant": 3.289, "hse06_gap_between_levels_at_gamma_ev": 5.581, "failures": [], "structure_from_the_learned_potential": {"cubic_cell_side_angstrom": 10.76, "positions_angstrom": {"Al": [[9.696, 6.149, 0.518], [10.431, 7.205, 8.905], [9.199, 3.234, 4.949], [5.597, 2.848, 10.262], [8.186, 0.422, 6.054], [0.835, 4.265, 7.219], [8.439, 3.427, 0.668], [0.187, 2.894, 2.215], [1.206, 9.726, 10.389], [6.484, 5.372, 0.172], [0.242, 7.756, 4.542], [6.546, 1.637, 2.406]], "Hf": [[4.551, 0.518, 4.254], [6.164, 3.427, 5.244], [8.97, 5.631, 3.215], [7.543, 7.669, 8.404], [4.961, 0.462, 7.457], [3.64, 5.341, 4.984], [4.357, 0.201, 0.289], [2.802, 8.745, 5.536], [2.06, 6.293, 2.164], [6.261, 7.236, 5.2], [7.652, 9.218, 3.243], [2.342, 1.75, 9.068], [9.365, 0.756, 0.912], [3.823, 3.237, 1.87], [0.171, 9.844, 7.505], [1.927, 0.519, 2.639]], "O": [[6.361, 5.915, 9.157], [5.676, 5.416, 4.671], [5.169, 4.257, 0.748], [6.648, 4.12, 7.05], [5.066, 9.276, 0.93], [4.201, 3.637, 5.603], [3.142, 4.736, 3.149], [0.377, 5.918, 10.178], [0.834, 8.531, 9.187], [3.855, 1.036, 2.283], [10.118, 2.903, 0.618], [3.59, 0.038, 9.109], [10.375, 8.893, 3.325], [7.218, 3.653, 10.246], [7.915, 7.208, 3.877], [6.281, 8.126, 6.952], [6.277, 0.158, 3.311], [2.768, 6.015, 9.221], [1.777, 10.754, 6.486], [9.722, 0.369, 6.829], [8.044, 1.988, 5.253], [1.127, 2.618, 6.626], [1.423, 3.785, 8.963], [4.591, 5.799, 7.298], [8.311, 5.112, 1.217], [10.657, 5.977, 7.59], [9.427, 8.419, 7.909], [7.105, 0.304, 7.479], [10.225, 3.62, 3.607], [10.729, 5.62, 2.058], [8.097, 2.211, 1.893], [2.33, 10.469, 0.776], [2.884, 9.896, 3.802], [8.154, 10.273, 1.685], [5.719, 1.673, 0.881], [7.125, 9.351, 9.43], [2.208, 5.365, 6.653], [4.371, 10.027, 5.954], [10.719, 1.065, 2.469], [10.084, 6.301, 4.944], [8.914, 6.741, 9.769], [1.81, 7.086, 4.079], [8.074, 6.371, 6.683], [5.447, 2.711, 3.323], [8.542, 0.864, 9.838], [2.336, 4.739, 0.706], [2.666, 1.568, 4.586], [2.911, 7.898, 7.385], [3.486, 2.228, 10.623], [7.951, 9.782, 5.043], [5.8, 8.313, 3.248], [0.883, 0.383, 9.257], [4.875, 3.642, 8.87], [1.159, 7.949, 1.31], [9.869, 4.148, 6.356], [7.953, 4.38, 4.365], [3.367, 1.79, 7.295], [0.715, 8.603, 5.946], [6.256, 6.883, 1.02], [4.196, 7.366, 5.107], [3.767, 7.174, 1.877], [1.89, 2.56, 2.128], [5.867, 0.971, 9.403], [9.217, 7.568, 1.523], [5.499, 1.467, 5.785], [10.491, 9.8, 0.672]], "Si": [[3.104, 6.361, 7.692], [1.748, 5.045, 10.01], [5.206, 7.86, 1.737], [5.66, 4.81, 8.103], [9.517, 5.777, 6.414], [2.186, 1.531, 6.123], [10.483, 8.537, 1.738], [7.308, 0.152, 9.118]]}}, "structure_relaxed_by_dft": {"cubic_cell_side_angstrom": 10.752, "positions_angstrom": {"Al": [[9.681, 6.156, 0.517], [10.409, 7.196, 8.89], [9.188, 3.216, 4.94], [5.602, 2.842, 10.255], [8.179, 0.404, 6.045], [0.826, 4.266, 7.204], [8.449, 3.424, 0.651], [0.199, 2.887, 2.225], [1.214, 9.691, 10.392], [6.486, 5.363, 0.174], [0.248, 7.735, 4.549], [6.558, 1.636, 2.407]], "Hf": [[4.553, 0.502, 4.247], [6.149, 3.426, 5.242], [8.955, 5.623, 3.213], [7.527, 7.679, 8.4], [4.964, 0.447, 7.441], [3.634, 5.346, 4.978], [4.365, 0.205, 0.294], [2.798, 8.741, 5.535], [2.05, 6.272, 2.161], [6.257, 7.247, 5.214], [7.64, 9.208, 3.228], [2.352, 1.733, 9.069], [9.378, 0.764, 0.909], [3.829, 3.227, 1.87], [0.18, 9.837, 7.506], [1.928, 0.503, 2.636]], "O": [[6.354, 5.915, 9.154], [5.671, 5.419, 4.692], [5.171, 4.253, 0.752], [6.641, 4.105, 7.054], [5.074, 9.267, 0.924], [4.182, 3.635, 5.601], [3.15, 4.736, 3.137], [0.361, 5.902, 10.165], [0.819, 8.512, 9.181], [3.858, 1.022, 2.283], [10.131, 2.905, 0.623], [3.602, 0.044, 9.093], [10.39, 8.877, 3.327], [7.217, 3.655, 10.234], [7.895, 7.195, 3.857], [6.249, 8.152, 6.972], [6.288, 0.155, 3.305], [2.765, 6.009, 9.223], [1.777, 0.003, 6.48], [9.718, 0.363, 6.817], [8.032, 1.966, 5.231], [1.124, 2.644, 6.559], [1.421, 3.774, 8.942], [4.588, 5.802, 7.297], [8.306, 5.108, 1.214], [10.632, 5.968, 7.581], [9.411, 8.414, 7.887], [7.102, 0.315, 7.473], [10.212, 3.632, 3.6], [10.724, 5.64, 2.058], [8.103, 2.216, 1.886], [2.339, 10.465, 0.761], [2.879, 9.874, 3.798], [8.16, 10.275, 1.683], [5.714, 1.679, 0.892], [7.131, 9.366, 9.432], [2.201, 5.376, 6.656], [4.366, 10.016, 5.944], [10.713, 1.068, 2.485], [10.061, 6.297, 4.942], [8.898, 6.747, 9.764], [1.81, 7.052, 4.079], [8.041, 6.375, 6.673], [5.451, 2.703, 3.323], [8.547, 0.895, 9.83], [2.323, 4.72, 0.701], [2.683, 1.551, 4.57], [2.911, 7.91, 7.394], [3.481, 2.219, 10.628], [7.926, 9.741, 5.048], [5.781, 8.306, 3.249], [0.889, 0.365, 9.255], [4.855, 3.646, 8.877], [1.169, 7.944, 1.283], [9.843, 4.141, 6.346], [7.943, 4.374, 4.372], [3.361, 1.787, 7.293], [0.716, 8.592, 5.947], [6.253, 6.871, 1.029], [4.194, 7.37, 5.115], [3.753, 7.173, 1.869], [1.897, 2.546, 2.142], [5.868, 0.994, 9.398], [9.209, 7.581, 1.515], [5.489, 1.464, 5.782], [10.497, 9.804, 0.678]], "Si": [[3.1, 6.368, 7.696], [1.737, 5.032, 9.997], [5.195, 7.852, 1.735], [5.651, 4.807, 8.104], [9.485, 5.767, 6.407], [2.192, 1.544, 6.108], [10.487, 8.536, 1.735], [7.31, 0.177, 9.115]]}}, "run_times": ["melt and quench on the learned potential PET-MAD-S 1.6 (with VASP's single points, to correct its pressure), 6 runs (97 to 102 atoms): 5,458 to 6,808 s each on 4 vCPUs (AMD EPYC).", "r²SCAN+rVV10 relaxation in VASP, 6 runs (97 to 102 atoms): 235 to 675 s each on 16 vCPUs (AMD EPYC, Intel Xeon).", "r²SCAN response to a field in VASP, 4 runs (97 to 102 atoms): 790 to 2,011 s each on 16 vCPUs (AMD EPYC, Intel Xeon).", "r²SCAN+rVV10 force constants in VASP, 4 runs (97 to 102 atoms): 442 to 740 s each on 16 vCPUs (AMD EPYC, Intel Xeon).", "r²SCAN+rVV10 elastic constants in VASP, 5 runs (97 to 102 atoms): 672 to 1,268 s each on 16 vCPUs (AMD EPYC, Intel Xeon).", "HSE06 levels in VASP, 4 runs (97 to 102 atoms): 125 to 214 s each on 16 vCPUs (AMD EPYC).", "r²SCAN optical spectrum in VASP, 4 runs (97 to 102 atoms): 410 to 648 s each on 16 vCPUs (AMD EPYC).", "r²SCAN+rVV10 elastic constants in VASP, with no result: 618 s on 16 vCPUs (AMD EPYC)."]}